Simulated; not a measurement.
{"formula": "IrIn4S2", "space_group": "C2/m", "property": "optical response and colour of a metal", "method": {"name": "r²SCAN+rVV10", "program": "dft", "known_error": "In our tests on 21 metals, its reflectance near 633 nm missed the measured one by 4 percentage points in the median, but by 19 to 28 in copper, TiN and AuAl₂, and in an earlier test by 38 in VN."}, "notes": ["The spectrum is that of independent particles, without local fields or spin–orbit coupling. The free electrons' damping isn't calculated, but taken as 0.1 eV. The transitions between bands are smeared by 0.1 eV, and their lifetimes, which would smooth peaks and dips, are left out.", "A reflectance is a flat surface's at normal incidence, and the colour is that of its mirror reflection in daylight. They and ε are means over polarisations. The film is free-standing and has that mean ε, and the sunlight is AM1.5G. The sphere is far smaller than the wavelength, and a value for a range is a mean over photon energy. The dip is the lowest clear local minimum from 390 to 750 nm, and its place is only rough.", "The lowest plasmon is taken as the first energy at which ε₁ rises through zero with an ε₂ under 2, or under 5 if that zero is sharp. The strongest peak of energy loss can lie far higher. Over 8 eV ε₁ often grazes zero, so the plasmon can be many eV wide, and another zero could have counted. Its energy hasn't been tested against measurement."], "values": {"unscreened_plasma_energy_of_free_electrons_eV": 2.66, "least_unscreened_plasma_energy_over_polarisations_eV": 1.07, "polarisation_of_plasmon_and_onset": "in the direction in which the crystal conducts best", "lowest_plasmon_eV": 14.07, "interband_onset_eV": 0.4, "reflectance_percent": {"450 nm": 35, "550 nm": 33, "633 nm": 35, "650 nm": 36}, "permittivity_at_633_nm": {"ε1": 5.6, "ε2": 7.0}, "dip_in_reflectance": {"wavelength_nm": 550, "reflectance_percent": 33}, "interband_ε2": {"0.5 eV": 4.1, "0.75 eV": 15, "1 eV": 17, "1.25 eV": 14, "1.5 eV": 10, "2 eV": 6.7, "3 eV": 11, "5 eV": 9.8}, "colour_CIELAB": {"L*": 65, "a*": 1, "b*": -2, "C*": 2}, "sunlight_absorbed_by_an_opaque_piece_percent": 59, "daylight_through_a_10_nm_film_percent": 48, "width_of_hyperbolic_range_eV": 0.22, "absorption_of_a_small_sphere_in_water_um2_per_um3": {"400 to 700 nm": 14, "700 to 1350 nm": 6.8}, "mean_interband_ε2_from_800_to_2500_nm": 13}, "structure": {"cell": {"a": 11.706, "b": 3.899, "c": 7.597, "beta": 106.92}, "sites": [["Ir", "2a", 0, 0, 0], ["In", "4i", 0.119, 0, 0.3467], ["In", "4i", 0.3706, 0, 0.0773], ["S", "4i", 0.3516, 0, 0.4174]], "relaxed_in": "r²SCAN+rVV10", "starting_structure": "a calculated one from the Alexandria database"}, "ground_state": {"method": "r²SCAN+rVV10", "program": "dft", "energy_above_hull_meV_per_atom": 67, "magnetic_order": "none"}, "notes_on_the_results": {"notes": ["The free electrons' plasma energy is 2.66 eV (3.5 along b, 2.8 at 4° from a and 1.1 nearly perpendicular to the ab plane). The plasmon is given for light polarised in the direction in which the crystal conducts best. That polarisation's ε₁ first rises through zero at 0.66 eV, but with an ε₂ of 13 that is too damped to count as a plasmon. The lowest zero that is sharp, or has little loss, is the plasmon at 14.07 eV.", "Up to 8 eV, the mean ε₂ of the transitions between bands has local peaks of 17 at 1.0 eV and 11 at 3.7 eV. For light polarised in the direction in which the crystal conducts best, the ε₂ of the transitions between bands first reaches 1 at 0.40 eV. A clear window, in which it stays under 1 just above the plasmon, is looked for only where the plasmon lies under 5 eV.", "At 633 nm, by axis, ε is 0.72 + 10i along b, 1.7 + 6.1i at 4° from a and 15 + 4.7i nearly perpendicular to the ab plane. Depending on the polarisation, the reflectance runs from 29 to 41%, a contrast of 12 points.", "The absorption of a small sphere of it in water has no strong, clear peak between 0.5 and 5 eV, but rises to 46 μm² per μm³ by 5 eV. The sphere's plasmon needs ε₁ near −3.5 and a small ε₂.", "From 0.32 eV to 0.54 eV the crystal is hyperbolic: ε₁ is negative for one polarisation and positive for another, and in both larger in size than ε₂. The loss matters least at 0.37 eV, where ε is −59 + 23i along b and 6.3 + 2.1i nearly perpendicular to the ab plane. Its lower end is set by the positive ε₁, and just beyond it ε is 3.2 + 3.5i nearly perpendicular to the ab plane. Its upper end is set by the negative ε₁, and just beyond it ε is −12 + 12i along b."]}, "run_times": {"this_property": ["r²SCAN+rVV10 single point with independent-particle optics (7 atoms, 400 k-points, 93 bands, k·p interpolation between the k-points): 31 s on 16 vCPUs (AMD EPYC)."]}}